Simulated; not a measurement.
{"material": "amorphous Hf₀.₉Y₀.₁O₁.₆₇N₀.₁₉ on 4H-SiC", "family": "amorphous insulators on GaN and silicon carbide", "design": {"channel": "4H-SiC", "host": "Hf", "guest": "Y", "share": 0.1, "nitrogen": 0.1}, "what": "one periodic stack of amorphous Hf₀.₉Y₀.₁O₁.₆₇N₀.₁₉ and 4H-SiC(0001), with two interfaces", "formula": "Hf29Y3C120H24N7O64Si120", "method": "Quenched from the melt with the learned potential PET-MAD, and partly relaxed in r²SCAN with the channel's inner planes held. The barriers use this stack's line-up, HSE06 edges for the channel, and dielectric-dependent PBE0 edges for the vibrating glass. The channel is two mirrored halves, whose backs are capped with hydrogen and face each other across a gap.", "check_against_measurements": {"summary": "Barriers for holes were compared with 18 photoemission values from three groups, mostly of simple oxides on GaN. A change of insulator within one group's values was 0.63 eV off, against 1.03 eV for predicting no change, but among the metal oxides alone it was hardly better than predicting no change. Barriers for electrons failed the same check (1.6 eV off, no better than no change), and oxynitrides, the interface's own dipole and the other properties are unchecked.", "properties": {"barrier for holes": {"bar": "missed, with an error in a change of 0.63 eV, where 0.5 was allowed and predicting no change gives 1.03", "least_change_taken_as_resolved": "0.65 eV"}}, "failed": {"barrier for electrons": "an error in a change of 1.63 eV, against a bar of 0.50 and 1.60 for predicting no change"}}, "known_limit": "Against 12 measured cases on GaN and SiC, ten of this method's conduction edges were within about 0.8 eV, as often high as low. MgO's was about 3 eV too low, and that of an oxide of Al and Ti 1.5 eV too high. So a change in the barrier for electrons between insulators was no better than predicting none.", "caveats": ["By our own rule, a cell is partly crystallised if its cations' strongest Bragg peak is over half a perfect crystal's. Glassy ones have 0.15 to 0.4 of it, and some lie between.", "The hybrid's gaps of these glasses can miss those of real films by about 2 eV either way. Silica's is 9.9 eV against a measured 8.9 (Afanas'ev and Stesmans, 2000), and MgO's barriers on GaN are 2.3 eV for holes and 0.1 for electrons, against a measured 1.2 and 2.8 (Supardan and colleagues, 2019)."], "against_photoemission": "This very pair wasn't compared. In the check's HfO₂ on 4H-SiC, the insulator's conduction edge over the channel's valence edge is 0.23 eV above one group's measured value, and the barrier for holes is 0.57 eV above one group's measured value. Nitrogen moves the valence edge, and this design may miss by another amount.", "quench_ps": 13.8, "partly_crystallised": false, "strongest_bragg_peak_of_the_cations": 0.443, "barriers_ev": {"electrons": 0.567, "holes": 1.538}, "r2scan_gap_at_one_k_point_ev": 2.964, "largest_force_left_ev_angstrom": 0.11, "structure_from_learned_potential": {"lattice_angstrom": [[9.228, 5.328, 0.0], [-9.228, 5.328, 0.0], [0.0, 0.0, 44.037]], "sites_fractional": [["Si", 0.9995, 0.4994, 0.6218], ["Si", 0.1641, 0.8321, 0.6235], ["Si", 0.9961, 0.9976, 0.6226], ["Si", 0.1664, 0.3366, 0.623], ["Si", 0.3386, 0.6698, 0.6245], ["Si", 0.3267, 0.1665, 0.623], ["Si", 0.5006, 0.5057, 0.6225], ["Si", 0.6691, 0.8422, 0.6239], ["Si", 0.501, 0.0046, 0.6252], ["Si", 0.6601, 0.3322, 0.6201], ["Si", 0.8314, 0.6638, 0.6223], ["Si", 0.8362, 0.1711, 0.6206], ["C", 0.1683, 0.6676, 0.6096], ["C", 0.3314, 0.0001, 0.6095], ["C", 0.1618, 0.1662, 0.6085], ["C", 0.3344, 0.5031, 0.6086], ["C", 0.5013, 0.8375, 0.6094], ["C", 0.4948, 0.335, 0.6079], ["C", 0.6682, 0.672, 0.6094], ["C", 0.8336, 0.0017, 0.6077], ["C", 0.6653, 0.1678, 0.6079], ["C", 0.8315, 0.4988, 0.6078], ["C", 0.9983, 0.8315, 0.6086], ["C", 0.0018, 0.3369, 0.6073], ["Si", 0.1675, 0.667, 0.5658], ["Si", 0.333, 0.9997, 0.566], ["Si", 0.1656, 0.1664, 0.5655], ["Si", 0.3336, 0.5006, 0.5655], ["Si", 0.5002, 0.8342, 0.566], ["Si", 0.4984, 0.3335, 0.565], ["Si", 0.6668, 0.668, 0.5656], ["Si", 0.8332, 0.9998, 0.565], ["Si", 0.6659, 0.1663, 0.5651], ["Si", 0.8332, 0.4998, 0.5649], ["Si", 0.9999, 0.8331, 0.5654], ["Si", 0.0006, 0.3341, 0.5648], ["C", 0.1667, 0.5, 0.5509], ["C", 0.3333, 0.8333, 0.5509], ["C", 0.1667, 1.0, 0.5509], ["C", 0.3333, 0.3333, 0.5509], ["C", 0.5, 0.6667, 0.5509], ["C", 0.5, 0.1667, 0.5509], ["C", 0.6667, 0.5, 0.5509], ["C", 0.8333, 0.8333, 0.5509], ["C", 0.6667, 1.0, 0.5509], ["C", 0.8333, 0.3333, 0.5509], ["C", 0.0, 0.6667, 0.5509], ["C", 0.0, 0.1667, 0.5509], ["Si", 0.1667, 0.5, 0.5079], ["Si", 0.3333, 0.8333, 0.5079], ["Si", 0.1667, 1.0, 0.5079], ["Si", 0.3333, 0.3333, 0.5079], ["Si", 0.5, 0.6667, 0.5079], ["Si", 0.5, 0.1667, 0.5079], ["Si", 0.6667, 0.5, 0.5079], ["Si", 0.8333, 0.8333, 0.5079], ["Si", 0.6667, 1.0, 0.5079], ["Si", 0.8333, 0.3333, 0.5079], ["Si", 0.0, 0.6667, 0.5079], ["Si", 0.0, 0.1667, 0.5079], ["C", 0.1667, 0.6667, 0.4936], ["C", 0.3333, 0.0, 0.4936], ["C", 0.1667, 0.1667, 0.4936], ["C", 0.3333, 0.5, 0.4936], ["C", 0.5, 0.8333, 0.4936], ["C", 0.5, 0.3333, 0.4936], ["C", 0.6667, 0.6667, 0.4936], ["C", 0.8333, 0.0, 0.4936], ["C", 0.6667, 0.1667, 0.4936], ["C", 0.8333, 0.5, 0.4936], ["C", 0.0, 0.8333, 0.4936], ["C", 0.0, 0.3333, 0.4936], ["Si", 0.1667, 0.6667, 0.4508], ["Si", 0.3333, 0.0, 0.4508], ["Si", 0.1667, 0.1667, 0.4508], ["Si", 0.3333, 0.5, 0.4508], ["Si", 0.5, 0.8333, 0.4508], ["Si", 0.5, 0.3333, 0.4508], ["Si", 0.6667, 0.6667, 0.4508], ["Si", 0.8333, 0.0, 0.4508], ["Si", 0.6667, 0.1667, 0.4508], ["Si", 0.8333, 0.5, 0.4508], ["Si", 0.0, 0.8333, 0.4508], ["Si", 0.0, 0.3333, 0.4508], ["C", 1.0, 0.5, 0.4366], ["C", 0.1667, 0.8333, 0.4366], ["C", 0.0, 0.0, 0.4366], ["C", 0.1667, 0.3333, 0.4366], ["C", 0.3333, 0.6667, 0.4366], ["C", 0.3333, 0.1667, 0.4366], ["C", 0.5, 0.5, 0.4366], ["C", 0.6667, 0.8333, 0.4366], ["C", 0.5, 1.0, 0.4366], ["C", 0.6667, 0.3333, 0.4366], ["C", 0.8333, 0.6667, 0.4366], ["C", 0.8333, 0.1667, 0.4366], ["Si", 1.0, 0.5, 0.3936], ["Si", 0.1667, 0.8333, 0.3936], ["Si", 0.0, 0.0, 0.3936], ["Si", 0.1667, 0.3333, 0.3936], ["Si", 0.3333, 0.6667, 0.3936], ["Si", 0.3333, 0.1667, 0.3936], ["Si", 0.5, 0.5, 0.3936], ["Si", 0.6667, 0.8333, 0.3936], ["Si", 0.5, 1.0, 0.3936], ["Si", 0.6667, 0.3333, 0.3936], ["Si", 0.8333, 0.6667, 0.3936], ["Si", 0.8333, 0.1667, 0.3936], ["C", 0.1667, 0.6667, 0.3793], ["C", 0.3333, 0.0, 0.3793], ["C", 0.1667, 0.1667, 0.3793], ["C", 0.3333, 0.5, 0.3793], ["C", 0.5, 0.8333, 0.3793], ["C", 0.5, 0.3333, 0.3793], ["C", 0.6667, 0.6667, 0.3793], ["C", 0.8333, 0.0, 0.3793], ["C", 0.6667, 0.1667, 0.3793], ["C", 0.8333, 0.5, 0.3793], ["C", 0.0, 0.8333, 0.3793], ["C", 0.0, 0.3333, 0.3793], ["H", 0.1667, 0.6667, 0.355], ["H", 0.3333, 0.0, 0.355], ["H", 0.1667, 0.1667, 0.355], ["H", 0.3333, 0.5, 0.355], ["H", 0.5, 0.8333, 0.355], ["H", 0.5, 0.3333, 0.355], ["H", 0.6667, 0.6667, 0.355], ["H", 0.8333, 0.0, 0.355], ["H", 0.6667, 0.1667, 0.355], ["H", 0.8333, 0.5, 0.355], ["H", 0.0, 0.8333, 0.355], ["H", 0.0, 0.3333, 0.355], ["Si", 0.9998, 0.5008, 0.9997], ["Si", 0.1691, 0.8365, 0.0004], ["Si", 0.0053, 0.0059, 0.9994], ["Si", 0.1675, 0.3353, 0.9999], ["Si", 0.3341, 0.6674, 0.0002], ["Si", 0.3356, 0.1692, 0.0008], ["Si", 0.5018, 0.5023, 0.9998], ["Si", 0.6718, 0.8362, 0.0009], ["Si", 0.5011, 0.0038, 0.0012], ["Si", 0.6684, 0.3371, 0.9994], ["Si", 0.8353, 0.6679, 0.9992], ["Si", 0.8343, 0.1707, 0.9988], ["C", 0.1672, 0.6682, 0.0136], ["C", 0.3339, 0.001, 0.0148], ["C", 0.1693, 0.1697, 0.0147], ["C", 0.335, 0.502, 0.0138], ["C", 0.5022, 0.8353, 0.0144], ["C", 0.5023, 0.3358, 0.0141], ["C", 0.6697, 0.6683, 0.0141], ["C", 0.8374, 0.0046, 0.0136], ["C", 0.6682, 0.1704, 0.0138], ["C", 0.8346, 0.502, 0.0142], ["C", 0.0013, 0.8359, 0.0133], ["C", 0.0008, 0.336, 0.0142], ["Si", 0.1665, 0.6667, 0.057], ["Si", 0.3331, 0.9999, 0.0575], ["Si", 0.1669, 0.1672, 0.0572], ["Si", 0.3336, 0.5002, 0.0569], ["Si", 0.5003, 0.8335, 0.0572], ["Si", 0.5006, 0.3339, 0.057], ["Si", 0.6674, 0.6668, 0.0571], ["Si", 0.8345, 0.0012, 0.0568], ["Si", 0.6672, 0.1676, 0.0569], ["Si", 0.8333, 0.5001, 0.057], ["Si", 1.0, 0.8338, 0.0568], ["Si", 0.9998, 0.3336, 0.0569], ["C", 0.1667, 0.5, 0.0713], ["C", 0.3333, 0.8333, 0.0713], ["C", 0.1667, 1.0, 0.0713], ["C", 0.3333, 0.3333, 0.0713], ["C", 0.5, 0.6667, 0.0713], ["C", 0.5, 0.1667, 0.0713], ["C", 0.6667, 0.5, 0.0713], ["C", 0.8333, 0.8333, 0.0713], ["C", 0.6667, 1.0, 0.0713], ["C", 0.8333, 0.3333, 0.0713], ["C", 0.0, 0.6667, 0.0713], ["C", 0.0, 0.1667, 0.0713], ["Si", 0.1667, 0.5, 0.1144], ["Si", 0.3333, 0.8333, 0.1144], ["Si", 0.1667, 1.0, 0.1144], ["Si", 0.3333, 0.3333, 0.1144], ["Si", 0.5, 0.6667, 0.1144], ["Si", 0.5, 0.1667, 0.1144], ["Si", 0.6667, 0.5, 0.1144], ["Si", 0.8333, 0.8333, 0.1144], ["Si", 0.6667, 1.0, 0.1144], ["Si", 0.8333, 0.3333, 0.1144], ["Si", 0.0, 0.6667, 0.1144], ["Si", 0.0, 0.1667, 0.1144], ["C", 0.1667, 0.6667, 0.1287], ["C", 0.3333, 0.0, 0.1287], ["C", 0.1667, 0.1667, 0.1287], ["C", 0.3333, 0.5, 0.1287], ["C", 0.5, 0.8333, 0.1287], ["C", 0.5, 0.3333, 0.1287], ["C", 0.6667, 0.6667, 0.1287], ["C", 0.8333, 0.0, 0.1287], ["C", 0.6667, 0.1667, 0.1287], ["C", 0.8333, 0.5, 0.1287], ["C", 0.0, 0.8333, 0.1287], ["C", 0.0, 0.3333, 0.1287], ["Si", 0.1667, 0.6667, 0.1715], ["Si", 0.3333, 0.0, 0.1715], ["Si", 0.1667, 0.1667, 0.1715], ["Si", 0.3333, 0.5, 0.1715], ["Si", 0.5, 0.8333, 0.1715], ["Si", 0.5, 0.3333, 0.1715], ["Si", 0.6667, 0.6667, 0.1715], ["Si", 0.8333, 0.0, 0.1715], ["Si", 0.6667, 0.1667, 0.1715], ["Si", 0.8333, 0.5, 0.1715], ["Si", 0.0, 0.8333, 0.1715], ["Si", 0.0, 0.3333, 0.1715], ["C", 1.0, 0.5, 0.1857], ["C", 0.1667, 0.8333, 0.1857], ["C", 0.0, 0.0, 0.1857], ["C", 0.1667, 0.3333, 0.1857], ["C", 0.3333, 0.6667, 0.1857], ["C", 0.3333, 0.1667, 0.1857], ["C", 0.5, 0.5, 0.1857], ["C", 0.6667, 0.8333, 0.1857], ["C", 0.5, 1.0, 0.1857], ["C", 0.6667, 0.3333, 0.1857], ["C", 0.8333, 0.6667, 0.1857], ["C", 0.8333, 0.1667, 0.1857], ["Si", 1.0, 0.5, 0.2287], ["Si", 0.1667, 0.8333, 0.2287], ["Si", 0.0, 0.0, 0.2287], ["Si", 0.1667, 0.3333, 0.2287], ["Si", 0.3333, 0.6667, 0.2287], ["Si", 0.3333, 0.1667, 0.2287], ["Si", 0.5, 0.5, 0.2287], ["Si", 0.6667, 0.8333, 0.2287], ["Si", 0.5, 1.0, 0.2287], ["Si", 0.6667, 0.3333, 0.2287], ["Si", 0.8333, 0.6667, 0.2287], ["Si", 0.8333, 0.1667, 0.2287], ["C", 0.1667, 0.6667, 0.243], ["C", 0.3333, 0.0, 0.243], ["C", 0.1667, 0.1667, 0.243], ["C", 0.3333, 0.5, 0.243], ["C", 0.5, 0.8333, 0.243], ["C", 0.5, 0.3333, 0.243], ["C", 0.6667, 0.6667, 0.243], ["C", 0.8333, 0.0, 0.243], ["C", 0.6667, 0.1667, 0.243], ["C", 0.8333, 0.5, 0.243], ["C", 0.0, 0.8333, 0.243], ["C", 0.0, 0.3333, 0.243], ["H", 0.1667, 0.6667, 0.2673], ["H", 0.3333, 0.0, 0.2673], ["H", 0.1667, 0.1667, 0.2673], ["H", 0.3333, 0.5, 0.2673], ["H", 0.5, 0.8333, 0.2673], ["H", 0.5, 0.3333, 0.2673], ["H", 0.6667, 0.6667, 0.2673], ["H", 0.8333, 0.0, 0.2673], ["H", 0.6667, 0.1667, 0.2673], ["H", 0.8333, 0.5, 0.2673], ["H", 0.0, 0.8333, 0.2673], ["H", 0.0, 0.3333, 0.2673], ["O", 0.8562, 0.0235, 0.9022], ["Y", 0.1053, 0.1779, 0.6931], ["Hf", 0.6505, 0.5125, 0.9321], ["O", 0.3346, 0.033, 0.897], ["Hf", 0.8596, 0.4871, 0.8126], ["Hf", 0.1409, 0.502, 0.8736], ["N", 0.8393, 0.1831, 0.9599], ["Hf", 0.3272, 0.8601, 0.8716], ["O", 0.1653, 0.8391, 0.9621], ["O", 0.7969, 0.1199, 0.836], ["O", 0.6416, 0.4966, 0.7729], ["Hf", 0.6973, 0.0566, 0.6883], ["O", 0.1646, 0.1621, 0.9127], ["O", 0.6896, 0.8402, 0.8598], ["O", 0.5169, 0.0316, 0.8511], ["O", 0.9853, 0.9791, 0.6603], ["O", 0.1311, 0.2582, 0.8309], ["O", 0.2089, 0.8445, 0.8331], ["O", 0.0991, 0.4204, 0.7228], ["N", 0.3184, 0.1683, 0.662], ["Hf", 0.0212, 0.85, 0.8232], ["O", 0.5131, 0.504, 0.9629], ["O", 0.0641, 0.2779, 0.7711], ["O", 0.5937, 0.8979, 0.7204], ["O", 0.2994, 0.8393, 0.7153], ["O", 0.4618, 0.1734, 0.7157], ["O", 0.3486, 0.6688, 0.6617], ["O", 0.6829, 0.1889, 0.8978], ["O", 0.6483, 0.3414, 0.6578], ["Hf", 0.0065, 0.1837, 0.9358], ["O", 0.7682, 0.2699, 0.7088], ["O", 0.9671, 0.9688, 0.7976], ["Hf", 0.8576, 0.834, 0.8839], ["N", 0.3424, 0.6918, 0.853], ["O", 0.8372, 0.6588, 0.9616], ["O", 0.1538, 0.826, 0.662], ["O", 0.1347, 0.9858, 0.7097], ["N", 0.3473, 0.351, 0.7205], ["Hf", 0.6097, 0.0906, 0.8053], ["Y", 0.1796, 0.6194, 0.694], ["Hf", 0.357, 0.4084, 0.8198], ["O", 0.0141, 0.8424, 0.9136], ["O", 0.5064, 0.8645, 0.8991], ["O", 0.5423, 0.3581, 0.9019], ["O", 0.9278, 0.6863, 0.7911], ["O", 0.6761, 0.8617, 0.6619], ["O", 0.0219, 0.0218, 0.9619], ["O", 0.4793, 0.8886, 0.792], ["O", 0.4974, 0.9987, 0.9637], ["O", 0.3129, 0.5386, 0.7946], ["Hf", 0.3346, 0.0074, 0.6883], ["O", 0.5414, 0.5546, 0.8366], ["O", 0.3423, 0.3143, 0.78], ["Hf", 0.4979, 0.6421, 0.8701], ["O", 0.8046, 0.7548, 0.7211], ["O", 0.0388, 0.9914, 0.8585], ["Hf", 0.8136, 0.3196, 0.9312], ["O", 0.6873, 0.3236, 0.8349], ["Hf", 0.4125, 0.8188, 0.7483], ["Hf", 0.9721, 0.8199, 0.6904], ["O", 0.8436, 0.1714, 0.6571], ["Hf", 0.8198, 0.6068, 0.7495], ["Y", 0.5739, 0.6988, 0.6976], ["Hf", 0.9531, 0.1388, 0.8049], ["Hf", 0.7033, 0.0256, 0.875], ["O", 0.8788, 0.7089, 0.8514], ["Hf", 0.2365, 0.6724, 0.8108], ["O", 0.3405, 0.6778, 0.9627], ["N", 0.044, 0.5141, 0.8322], ["Hf", 0.2016, 0.2025, 0.8688], ["O", 0.6621, 0.4583, 0.7156], ["O", 0.6692, 0.8364, 0.9636], ["O", 0.3751, 0.2352, 0.8463], ["O", 0.5221, 0.1735, 0.7797], ["O", 0.677, 0.3489, 0.9615], ["N", 0.2925, 0.4343, 0.8739], ["O", 0.8333, 0.6506, 0.6601], ["Hf", 0.4945, 0.3089, 0.7535], ["O", 0.2155, 0.7017, 0.7679], ["Hf", 0.0183, 0.67, 0.9323], ["Hf", 0.9033, 0.2744, 0.743], ["O", 0.9934, 0.5069, 0.962], ["Hf", 0.5431, 0.2337, 0.8697], ["Hf", 0.5087, 0.8421, 0.9441], ["O", 0.157, 0.3276, 0.9634], ["Hf", 0.2603, 0.4311, 0.7511], ["O", 0.9923, 0.4975, 0.6599], ["O", 0.5113, 0.518, 0.6607], ["O", 0.3344, 0.1559, 0.9641], ["O", 0.8618, 0.4305, 0.7691], ["O", 0.166, 0.6826, 0.8995], ["O", 0.1641, 0.3404, 0.6595], ["Hf", 0.814, 0.4504, 0.6859], ["O", 0.3852, 0.6324, 0.7308], ["O", 0.8393, 0.5139, 0.9129], ["N", 0.5095, 0.0173, 0.6642], ["O", 0.9626, 0.6268, 0.7124], ["Hf", 0.4672, 0.3381, 0.686], ["O", 0.7836, 0.1359, 0.7786], ["Hf", 0.2083, 0.0213, 0.9331], ["O", 0.9999, 0.3459, 0.9067], ["O", 0.6591, 0.6696, 0.9043], ["O", 0.8943, 0.1179, 0.7162]]}, "structure_after_r2scan": {"lattice_angstrom": [[9.228, 5.328, 0.0], [-9.228, 5.328, 0.0], [0.0, 0.0, 44.037]], "sites_fractional": [["Si", 0.9995, 0.4969, 0.6218], ["Si", 0.1637, 0.8301, 0.6232], ["Si", 0.9956, 0.9955, 0.6223], ["Si", 0.1657, 0.3338, 0.6227], ["Si", 0.3378, 0.6667, 0.6244], ["Si", 0.327, 0.1649, 0.623], ["Si", 0.5004, 0.5025, 0.6219], ["Si", 0.6683, 0.839, 0.6233], ["Si", 0.5007, 0.002, 0.6248], ["Si", 0.6614, 0.331, 0.6199], ["Si", 0.8318, 0.662, 0.6223], ["Si", 0.8355, 0.1685, 0.6202], ["C", 0.1682, 0.6656, 0.6097], ["C", 0.3312, 0.9983, 0.6094], ["C", 0.1618, 0.1642, 0.6083], ["C", 0.3339, 0.5007, 0.6084], ["C", 0.5002, 0.8345, 0.6092], ["C", 0.4958, 0.3331, 0.6078], ["C", 0.668, 0.6696, 0.6092], ["C", 0.8331, 0.9995, 0.6076], ["C", 0.6654, 0.1663, 0.6077], ["C", 0.8322, 0.4974, 0.6077], ["C", 0.9982, 0.8299, 0.6085], ["C", 0.0013, 0.3347, 0.6071], ["Si", 0.1675, 0.6666, 0.5658], ["Si", 0.3329, 0.9994, 0.5659], ["Si", 0.1655, 0.166, 0.5654], ["Si", 0.3334, 0.5003, 0.5655], ["Si", 0.4999, 0.8336, 0.5659], ["Si", 0.4985, 0.333, 0.565], ["Si", 0.6669, 0.6677, 0.5655], ["Si", 0.8332, 0.9995, 0.565], ["Si", 0.6659, 0.1661, 0.5651], ["Si", 0.8334, 0.4995, 0.5649], ["Si", 0.9999, 0.8329, 0.5653], ["Si", 0.0005, 0.3338, 0.5648], ["C", 0.1667, 0.5, 0.5509], ["C", 0.3333, 0.8333, 0.5509], ["C", 0.1667, 1.0, 0.5509], ["C", 0.3333, 0.3333, 0.5509], ["C", 0.5, 0.6667, 0.5509], ["C", 0.5, 0.1667, 0.5509], ["C", 0.6667, 0.5, 0.5509], ["C", 0.8333, 0.8333, 0.5509], ["C", 0.6667, 1.0, 0.5509], ["C", 0.8333, 0.3333, 0.5509], ["C", 0.0, 0.6667, 0.5509], ["C", 0.0, 0.1667, 0.5509], ["Si", 0.1667, 0.5, 0.5079], ["Si", 0.3333, 0.8333, 0.5079], ["Si", 0.1667, 1.0, 0.5079], ["Si", 0.3333, 0.3333, 0.5079], ["Si", 0.5, 0.6667, 0.5079], ["Si", 0.5, 0.1667, 0.5079], ["Si", 0.6667, 0.5, 0.5079], ["Si", 0.8333, 0.8333, 0.5079], ["Si", 0.6667, 1.0, 0.5079], ["Si", 0.8333, 0.3333, 0.5079], ["Si", 0.0, 0.6667, 0.5079], ["Si", 0.0, 0.1667, 0.5079], ["C", 0.1667, 0.6667, 0.4936], ["C", 0.3333, 0.0, 0.4936], ["C", 0.1667, 0.1667, 0.4936], ["C", 0.3333, 0.5, 0.4936], ["C", 0.5, 0.8333, 0.4936], ["C", 0.5, 0.3333, 0.4936], ["C", 0.6667, 0.6667, 0.4936], ["C", 0.8333, 0.0, 0.4936], ["C", 0.6667, 0.1667, 0.4936], ["C", 0.8333, 0.5, 0.4936], ["C", 0.0, 0.8333, 0.4936], ["C", 0.0, 0.3333, 0.4936], ["Si", 0.1667, 0.6667, 0.4508], ["Si", 0.3333, 0.0, 0.4508], ["Si", 0.1667, 0.1667, 0.4508], ["Si", 0.3333, 0.5, 0.4508], ["Si", 0.5, 0.8333, 0.4508], ["Si", 0.5, 0.3333, 0.4508], ["Si", 0.6667, 0.6667, 0.4508], ["Si", 0.8333, 0.0, 0.4508], ["Si", 0.6667, 0.1667, 0.4508], ["Si", 0.8333, 0.5, 0.4508], ["Si", 0.0, 0.8333, 0.4508], ["Si", 0.0, 0.3333, 0.4508], ["C", 1.0, 0.5, 0.4366], ["C", 0.1667, 0.8333, 0.4366], ["C", 0.0, 0.0, 0.4366], ["C", 0.1667, 0.3333, 0.4366], ["C", 0.3333, 0.6667, 0.4366], ["C", 0.3333, 0.1667, 0.4366], ["C", 0.5, 0.5, 0.4366], ["C", 0.6667, 0.8333, 0.4366], ["C", 0.5, 1.0, 0.4366], ["C", 0.6667, 0.3333, 0.4366], ["C", 0.8333, 0.6667, 0.4366], ["C", 0.8333, 0.1667, 0.4366], ["Si", 1.0, 0.5, 0.3936], ["Si", 0.1667, 0.8333, 0.3936], ["Si", 0.0, 0.0, 0.3936], ["Si", 0.1667, 0.3333, 0.3936], ["Si", 0.3333, 0.6667, 0.3936], ["Si", 0.3333, 0.1667, 0.3936], ["Si", 0.5, 0.5, 0.3936], ["Si", 0.6667, 0.8333, 0.3936], ["Si", 0.5, 1.0, 0.3936], ["Si", 0.6667, 0.3333, 0.3936], ["Si", 0.8333, 0.6667, 0.3936], ["Si", 0.8333, 0.1667, 0.3936], ["C", 0.1667, 0.6667, 0.3793], ["C", 0.3333, 0.0, 0.3793], ["C", 0.1667, 0.1667, 0.3793], ["C", 0.3333, 0.5, 0.3793], ["C", 0.5, 0.8333, 0.3793], ["C", 0.5, 0.3333, 0.3793], ["C", 0.6667, 0.6667, 0.3793], ["C", 0.8333, 0.0, 0.3793], ["C", 0.6667, 0.1667, 0.3793], ["C", 0.8333, 0.5, 0.3793], ["C", 0.0, 0.8333, 0.3793], ["C", 0.0, 0.3333, 0.3793], ["H", 0.1667, 0.6667, 0.355], ["H", 0.3333, 0.0, 0.355], ["H", 0.1667, 0.1667, 0.355], ["H", 0.3333, 0.5, 0.355], ["H", 0.5, 0.8333, 0.355], ["H", 0.5, 0.3333, 0.355], ["H", 0.6667, 0.6667, 0.355], ["H", 0.8333, 0.0, 0.355], ["H", 0.6667, 0.1667, 0.355], ["H", 0.8333, 0.5, 0.355], ["H", 0.0, 0.8333, 0.355], ["H", 0.0, 0.3333, 0.355], ["Si", 0.9983, 0.4981, 0.9998], ["Si", 0.1676, 0.8339, 0.0003], ["Si", 0.0039, 0.0032, 0.9994], ["Si", 0.1662, 0.333, 0.9999], ["Si", 0.3322, 0.6647, 0.0001], ["Si", 0.3341, 0.1667, 0.0006], ["Si", 0.5, 0.4995, 0.9998], ["Si", 0.6708, 0.8337, 0.0007], ["Si", 0.4997, 0.0019, 0.0009], ["Si", 0.6666, 0.3341, 0.9996], ["Si", 0.8332, 0.6649, 0.9991], ["Si", 0.8332, 0.1682, 0.9986], ["C", 0.1659, 0.6661, 0.0135], ["C", 0.3327, 0.9992, 0.0146], ["C", 0.1683, 0.1678, 0.0146], ["C", 0.3335, 0.4997, 0.0137], ["C", 0.501, 0.8334, 0.0142], ["C", 0.5007, 0.3334, 0.014], ["C", 0.668, 0.6661, 0.014], ["C", 0.8361, 0.002, 0.0135], ["C", 0.6668, 0.1679, 0.0138], ["C", 0.8331, 0.4996, 0.0141], ["C", 0.9999, 0.8335, 0.0132], ["C", 0.9998, 0.3338, 0.0141], ["Si", 0.1663, 0.6663, 0.0569], ["Si", 0.333, 0.9996, 0.0574], ["Si", 0.1668, 0.1668, 0.0571], ["Si", 0.3333, 0.4998, 0.0569], ["Si", 0.5001, 0.8332, 0.0571], ["Si", 0.5002, 0.3333, 0.057], ["Si", 0.6671, 0.6664, 0.057], ["Si", 0.8343, 0.0008, 0.0568], ["Si", 0.667, 0.1672, 0.0569], ["Si", 0.8331, 0.4997, 0.057], ["Si", 0.9997, 0.8333, 0.0567], ["Si", 0.9996, 0.3333, 0.0569], ["C", 0.1667, 0.5, 0.0713], ["C", 0.3333, 0.8333, 0.0713], ["C", 0.1667, 1.0, 0.0713], ["C", 0.3333, 0.3333, 0.0713], ["C", 0.5, 0.6667, 0.0713], ["C", 0.5, 0.1667, 0.0713], ["C", 0.6667, 0.5, 0.0713], ["C", 0.8333, 0.8333, 0.0713], ["C", 0.6667, 1.0, 0.0713], ["C", 0.8333, 0.3333, 0.0713], ["C", 0.0, 0.6667, 0.0713], ["C", 0.0, 0.1667, 0.0713], ["Si", 0.1667, 0.5, 0.1144], ["Si", 0.3333, 0.8333, 0.1144], ["Si", 0.1667, 1.0, 0.1144], ["Si", 0.3333, 0.3333, 0.1144], ["Si", 0.5, 0.6667, 0.1144], ["Si", 0.5, 0.1667, 0.1144], ["Si", 0.6667, 0.5, 0.1144], ["Si", 0.8333, 0.8333, 0.1144], ["Si", 0.6667, 1.0, 0.1144], ["Si", 0.8333, 0.3333, 0.1144], ["Si", 0.0, 0.6667, 0.1144], ["Si", 0.0, 0.1667, 0.1144], ["C", 0.1667, 0.6667, 0.1287], ["C", 0.3333, 0.0, 0.1287], ["C", 0.1667, 0.1667, 0.1287], ["C", 0.3333, 0.5, 0.1287], ["C", 0.5, 0.8333, 0.1287], ["C", 0.5, 0.3333, 0.1287], ["C", 0.6667, 0.6667, 0.1287], ["C", 0.8333, 0.0, 0.1287], ["C", 0.6667, 0.1667, 0.1287], ["C", 0.8333, 0.5, 0.1287], ["C", 0.0, 0.8333, 0.1287], ["C", 0.0, 0.3333, 0.1287], ["Si", 0.1667, 0.6667, 0.1715], ["Si", 0.3333, 0.0, 0.1715], ["Si", 0.1667, 0.1667, 0.1715], ["Si", 0.3333, 0.5, 0.1715], ["Si", 0.5, 0.8333, 0.1715], ["Si", 0.5, 0.3333, 0.1715], ["Si", 0.6667, 0.6667, 0.1715], ["Si", 0.8333, 0.0, 0.1715], ["Si", 0.6667, 0.1667, 0.1715], ["Si", 0.8333, 0.5, 0.1715], ["Si", 0.0, 0.8333, 0.1715], ["Si", 0.0, 0.3333, 0.1715], ["C", 1.0, 0.5, 0.1857], ["C", 0.1667, 0.8333, 0.1857], ["C", 0.0, 0.0, 0.1857], ["C", 0.1667, 0.3333, 0.1857], ["C", 0.3333, 0.6667, 0.1857], ["C", 0.3333, 0.1667, 0.1857], ["C", 0.5, 0.5, 0.1857], ["C", 0.6667, 0.8333, 0.1857], ["C", 0.5, 1.0, 0.1857], ["C", 0.6667, 0.3333, 0.1857], ["C", 0.8333, 0.6667, 0.1857], ["C", 0.8333, 0.1667, 0.1857], ["Si", 1.0, 0.5, 0.2287], ["Si", 0.1667, 0.8333, 0.2287], ["Si", 0.0, 0.0, 0.2287], ["Si", 0.1667, 0.3333, 0.2287], ["Si", 0.3333, 0.6667, 0.2287], ["Si", 0.3333, 0.1667, 0.2287], ["Si", 0.5, 0.5, 0.2287], ["Si", 0.6667, 0.8333, 0.2287], ["Si", 0.5, 1.0, 0.2287], ["Si", 0.6667, 0.3333, 0.2287], ["Si", 0.8333, 0.6667, 0.2287], ["Si", 0.8333, 0.1667, 0.2287], ["C", 0.1667, 0.6667, 0.243], ["C", 0.3333, 0.0, 0.243], ["C", 0.1667, 0.1667, 0.243], ["C", 0.3333, 0.5, 0.243], ["C", 0.5, 0.8333, 0.243], ["C", 0.5, 0.3333, 0.243], ["C", 0.6667, 0.6667, 0.243], ["C", 0.8333, 0.0, 0.243], ["C", 0.6667, 0.1667, 0.243], ["C", 0.8333, 0.5, 0.243], ["C", 0.0, 0.8333, 0.243], ["C", 0.0, 0.3333, 0.243], ["H", 0.1667, 0.6667, 0.2673], ["H", 0.3333, 0.0, 0.2673], ["H", 0.1667, 0.1667, 0.2673], ["H", 0.3333, 0.5, 0.2673], ["H", 0.5, 0.8333, 0.2673], ["H", 0.5, 0.3333, 0.2673], ["H", 0.6667, 0.6667, 0.2673], ["H", 0.8333, 0.0, 0.2673], ["H", 0.6667, 0.1667, 0.2673], ["H", 0.8333, 0.5, 0.2673], ["H", 0.0, 0.8333, 0.2673], ["H", 0.0, 0.3333, 0.2673], ["O", 0.8541, 0.017, 0.9016], ["Y", 0.1066, 0.1755, 0.6927], ["Hf", 0.6455, 0.5025, 0.9325], ["O", 0.3237, 0.0291, 0.8954], ["Hf", 0.8542, 0.4675, 0.8105], ["Hf", 0.1362, 0.4921, 0.8731], ["N", 0.836, 0.177, 0.9596], ["Hf", 0.3199, 0.8488, 0.8723], ["O", 0.1631, 0.8349, 0.9619], ["O", 0.7927, 0.1029, 0.8357], ["O", 0.651, 0.4782, 0.7741], ["Hf", 0.6954, 0.0481, 0.6877], ["O", 0.1611, 0.1579, 0.9123], ["O", 0.6806, 0.8274, 0.8604], ["O", 0.5109, 0.0188, 0.8511], ["O", 0.9841, 0.9762, 0.66], ["O", 0.1278, 0.237, 0.8296], ["O", 0.2013, 0.8315, 0.8337], ["O", 0.0961, 0.4037, 0.7221], ["N", 0.3191, 0.1661, 0.6619], ["Hf", 0.0116, 0.8324, 0.8237], ["O", 0.5089, 0.4981, 0.9629], ["O", 0.0615, 0.2568, 0.7702], ["O", 0.5846, 0.8885, 0.7196], ["O", 0.2965, 0.8344, 0.7153], ["O", 0.4608, 0.1673, 0.7149], ["O", 0.3484, 0.6638, 0.6621], ["O", 0.6808, 0.1812, 0.8974], ["O", 0.6515, 0.3399, 0.6576], ["Hf", 0.0057, 0.1811, 0.9359], ["O", 0.7686, 0.2603, 0.7086], ["O", 0.9564, 0.9474, 0.7971], ["Hf", 0.8504, 0.824, 0.8846], ["N", 0.3359, 0.6801, 0.8537], ["O", 0.8332, 0.6534, 0.9614], ["O", 0.1538, 0.8235, 0.6616], ["O", 0.1341, 0.982, 0.709], ["N", 0.3542, 0.3544, 0.7199], ["Hf", 0.6068, 0.078, 0.8056], ["Y", 0.1767, 0.6111, 0.6953], ["Hf", 0.3494, 0.3939, 0.8198], ["O", 0.0096, 0.8356, 0.9137], ["O", 0.4995, 0.8593, 0.8998], ["O", 0.5429, 0.3508, 0.9011], ["O", 0.927, 0.6699, 0.7913], ["O", 0.6733, 0.8557, 0.6614], ["O", 0.0199, 0.0178, 0.9617], ["O", 0.4736, 0.8737, 0.7932], ["O", 0.4955, 0.9957, 0.9634], ["O", 0.3043, 0.5247, 0.7945], ["Hf", 0.3318, 0.0012, 0.6878], ["O", 0.5348, 0.546, 0.8357], ["O", 0.3475, 0.3096, 0.7792], ["Hf", 0.4913, 0.6264, 0.8699], ["O", 0.8059, 0.7474, 0.7217], ["O", 0.0304, 0.9786, 0.8581], ["Hf", 0.8079, 0.3121, 0.9312], ["O", 0.6803, 0.3013, 0.8329], ["Hf", 0.4084, 0.8156, 0.7488], ["Hf", 0.9683, 0.8158, 0.6904], ["O", 0.8404, 0.1679, 0.6568], ["Hf", 0.8217, 0.6014, 0.749], ["Y", 0.5485, 0.6868, 0.6953], ["Hf", 0.9473, 0.1194, 0.8045], ["Hf", 0.6981, 0.0142, 0.8752], ["O", 0.8685, 0.6983, 0.8523], ["Hf", 0.2342, 0.6637, 0.8107], ["O", 0.3376, 0.6735, 0.9626], ["N", 0.0403, 0.5005, 0.8316], ["Hf", 0.1982, 0.1841, 0.8683], ["O", 0.6654, 0.4491, 0.7159], ["O", 0.6679, 0.8337, 0.9633], ["O", 0.3743, 0.225, 0.8453], ["O", 0.5193, 0.1535, 0.7777], ["O", 0.6728, 0.3421, 0.9615], ["N", 0.2838, 0.4183, 0.8717], ["O", 0.8356, 0.6483, 0.6599], ["Hf", 0.4971, 0.2985, 0.7535], ["O", 0.2115, 0.6948, 0.7679], ["Hf", 0.0141, 0.6636, 0.9327], ["Hf", 0.9007, 0.2564, 0.7429], ["O", 0.9909, 0.5019, 0.962], ["Hf", 0.5393, 0.2213, 0.8694], ["Hf", 0.5059, 0.8377, 0.9446], ["O", 0.1552, 0.3242, 0.9632], ["Hf", 0.2576, 0.4207, 0.7513], ["O", 0.9933, 0.4933, 0.6598], ["O", 0.5105, 0.5114, 0.6599], ["O", 0.331, 0.1526, 0.9637], ["O", 0.8676, 0.4152, 0.7679], ["O", 0.1589, 0.6745, 0.8993], ["O", 0.1629, 0.3367, 0.6591], ["Hf", 0.8154, 0.4418, 0.6863], ["O", 0.3726, 0.6257, 0.7307], ["O", 0.8358, 0.5072, 0.9133], ["N", 0.5082, 0.0122, 0.6637], ["O", 0.9644, 0.6207, 0.7121], ["Hf", 0.4708, 0.3342, 0.6858], ["O", 0.7784, 0.1186, 0.7782], ["Hf", 0.2022, 0.0166, 0.9335], ["O", 0.9946, 0.3392, 0.907], ["O", 0.6535, 0.6581, 0.9044], ["O", 0.8892, 0.1021, 0.715]]}, "definitions": "The barrier for holes is the channel's valence edge less the insulator's, and that for electrons is the insulator's conduction edge less the channel's. By our own rule, the glass's valence edge passes over one filled level for every 20 anions, which in oxides usually puts it 0.2 to 0.7 eV under the highest, and with nitrogen can put it further. Its conduction edge passes over up to as many empty levels that are spread over fewer than ten atoms.", "run_times": ["r²SCAN and HSE06 on the channel's crystal (8 atoms): 8 s on 16 vCPUs (Intel Xeon).", "melt, quench and vibrations of the glass with PET-MAD, 6 runs (100 atoms): 1,628 to 2,664 s each on 4 vCPUs (AMD EPYC).", "r²SCAN relaxation of the glass in the DFT code, 6 runs (100 atoms): 300 to 1,150 s each on 16 vCPUs (Intel Xeon).", "levels of the glass in the DFT code, once with HSE06 and twice with dielectric-dependent PBE0, 6 runs (100 atoms): 595 to 1,118 s each on 16 vCPUs (Intel Xeon).", "melt and quench of the insulator on the channel with PET-MAD, 10 runs (271 atoms): 1,139 to 1,731 s each on 16 vCPUs (AMD EPYC).", "r²SCAN relaxation of the stack in the DFT code, 10 runs (367 atoms): 329 to 711 s each on 16 vCPUs (Intel Xeon)."]}